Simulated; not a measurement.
{"formula": "Fe2Co3Ni2", "space_group": "C2/m", "property": "electric field gradients and quadrupole couplings", "method": {"name": "r²SCAN", "program": "our DFT code", "known_error": "In our tests on 74 crystals, none a known magnet or with a U, 83 quadrupole couplings lay typically 10% from the measured ones, but small ones can be far off, and in four salts with nearly degenerate d orbitals Fe's Mössbauer splittings were mostly 1.6 to 3 times too large."}, "notes": ["The gradients are for atoms at rest. Vzz is the tensor's principal value of largest size. A coupling is the size of eQVzz/h, for the isotope's tabulated quadrupole moment Q (Stone, IAEA, INDC(NDS)-0833, 2021). A site's number counts its element's sites in the structure's order.", "The gradient at Ni is less sure than the known error says. In our repeats of gradients over 0.3 × 10²¹ V/m² that passed our other checks, our DFT code's and VASP's sizes differed by over a quarter at 17 of 48 sites of Ni and 12 of 44 of Ir, against 4% of all others.", "The gradients are those of the magnetic state, whose order, uneven filling of the orbitals or slight distortion can give a site a gradient or an asymmetry that the structure's symmetry forbids. Where it makes a site's atoms differ, the largest is given. An NQR line leaves out the hyperfine field of that order, which would split it.", "The remaining notes are on the crystal's structure and ground state.", "r²SCAN puts the magnetic metals Cr, Fe and Co too low in energy beside many of their compounds, so one that has been made can seem unstable, most of all where that element is among its competing phases.", "r²SCAN can give a metal moments that are too large, or that the real one lacks, and can choose the wrong order."], "caution": "Some of these results are doubtful; see the notes after them.", "structure": {"cell": {"a": 7.796, "b": 3.611, "c": 5.559, "beta": 99.39}, "sites": [["Fe", "4i", 0.2922, 0, 0.8507], ["Co", "2a", 0, 0, 0], ["Co", "4i", 0.1355, 0, 0.4263], ["Ni", "4i", 0.4228, 0, 0.2945]], "relaxed_in": "r²SCAN", "starting_structure": "a calculated one from the Alexandria database"}, "values": {"sites": {"Fe": {"Vzz_1e21_V_per_m2": 1.59, "asymmetry": 0.16}, "Co1": {"Vzz_1e21_V_per_m2": 2.13, "asymmetry": 0.01, "Vzz_axis": "at 19° to its shortest bond (to Co)", "isotope": "59Co", "quadrupole_coupling_size_MHz": 21.6, "highest_NQR_line_MHz": 4.63}, "Co2": {"Vzz_1e21_V_per_m2": 0.95, "asymmetry": 0.37, "Vzz_axis": "along c", "isotope": "59Co", "quadrupole_coupling_size_MHz": 9.69, "highest_NQR_line_MHz": 2.05}, "Ni": {"Vzz_1e21_V_per_m2": -1.44, "asymmetry": 0.26, "isotope": "61Ni", "quadrupole_coupling_size_MHz": 5.62, "highest_NQR_line_MHz": 2.84}}}, "ground_state": {"method": "r²SCAN", "program": "our DFT code", "energy_above_hull_meV_per_atom": 101, "magnetic_order": "ferromagnetic"}, "notes_on_the_results": {"notes": ["By Löwdin's projections, Co1's d orbitals hold 7.80 electrons, and dxy + dx²−y² − (dxz + dyz)/2 − dz² is +0.11, with z along the axis of Vzz; Co2's d orbitals hold 7.77 electrons, and dxy + dx²−y² − (dxz + dyz)/2 − dz² is +0.03, with z along the axis of Vzz. These counts move charge from anions to cations, so they compare only between sites with like neighbours, and to about 0.03 electron. A positive imbalance makes Vzz more positive, but uneven p orbitals, which aren't counted, often outweigh it.", "At Fe and Ni, a coarser mesh of k-points may change the gradient by up to a quarter, or by 0.04 × 10²¹ V/m² where it is small."]}, "run_times": {"this_property": ["Our DFT code, r²SCAN single point with electric field gradients, 2 runs (7 atoms, spin-polarised): 88 s (2,592 k-points) and 1.7 min (5,400 k-points) on 16 vCPUs (AMD EPYC).", "Our DFT code, r²SCAN single point (7 atoms, 1,280 k-points, spin-polarised): 48 s on 16 vCPUs (AMD EPYC).", "Together these used 64 vCPU-minutes."]}}